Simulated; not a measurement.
{"formula": "PdTe", "space_group": "P6_3/mmc", "property": "dilute substitutional solute", "of": {"solute": "Mn"}, "method": {"name": "r²SCAN supercell, relaxed in a fixed cell and corrected for its strain", "program": "dft", "known_error": "In pure non-magnetic metals, plain r²SCAN missed 22 measured heats of solution by 0.13 eV on average and up to 0.5, 32 changes of volume by 0.6 Å³ and up to 3.8, with transition metals' the worst, and 18 bindings with a vacancy by 0.07 eV and up to 0.2, and all three heats at saturation were 0.3 to 0.7 eV too high; no compound was checked."}, "notes": ["One atom of Mn took the place of one of Pd or Te in a supercell of 48 atoms that repeats every 10.1 Å, and the atoms were relaxed in the fixed cell. Each of two unlike sites was calculated.", "The values leave out spin–orbit coupling."], "caution": "The crystal's structure or ground state is in some doubt; see the notes after the results.", "values": {"replaces": "Pd", "heat_of_solution_from_its_element_eV": -0.57, "chemical_potential_of_the_replaced_atom_for_that_heat_from_its_element_eV": -0.49, "heat_of_solution_at_saturation_eV": 0.39, "change_of_volume_Å3_per_solute_atom": 3.6, "solute_moment_μB": 4.1}, "structure": {"cell": {"a": 4.183, "c": 5.739}, "sites": [["Pd", "2a", 0, 0, 0], ["Te", "2c", "1/3", "2/3", 0.25]], "relaxed_in": "r²SCAN", "starting_structure": "a measured one from the Crystallography Open Database"}, "ground_state": {"method": "r²SCAN", "program": "dft", "energy_above_hull_meV_per_atom": 23, "magnetic_order": "none"}, "notes_on_the_results": {"notes": ["Its heat of solution on Pd is −0.57 eV, counted from antiferromagnetic δ-Mn (space group Im-3m, lower in r²SCAN than its usual form), so dissolving it gives off heat. By these energies the host lies above a mixture of other phases, and so can't grow in equilibrium. The conditions that those would set stand in for its growth, with a chemical potential, counted from the element at 0 K, of −0.49 eV for Pd. The heat would be −0.25 eV on Te. At saturation the heat on Pd is 0.39 eV, with chemical potentials, counted from the elements at 0 K, of −0.96 eV for Mn and −0.49 eV for Pd, in equilibrium with solid PdTe₂ from the Materials Project, solid Pd₃Te₂ from OQMD and solid MnTe from our own calculations. That heat depends on how stable solid Pd₃Te₂ and solid MnTe really are, for which only a predicted structure was used. The higher the heat at saturation, the less dissolves. The host lies 23 meV per atom above its competing phases of other formulas, and is taken as level with them for the chemical potentials, which is a convention: setting them by the host and some of those phases could move a heat by many times that much.", "With the Mn on Pd, relaxing moves the nearest atoms: 6 Te by 0.04 Å outwards; 2 Pd by 0.05 Å inwards. The Mn stays on the site, and as nearest neighbours has 2 Pd at 2.82 Å and 6 Te at 2.85 Å. By the cell's stress and the host's bulk modulus, each atom of Mn would swell the crystal by 3.6 Å³, or 17% of a mean atom's volume. The Mn has a moment of 4.14 μB. A real solute's may fluctuate or be screened, which this calculation can't show, and its size and heat depend on it. The cell has a net moment of 4.00 μB, along the solute's.", "On Te the Mn would change the volume by −7.5 Å³, has a moment of 4.41 μB, and has 6 Pd at 2.76 Å.", "No site between the atoms was calculated. Each cell was relaxed again after the Mn had been pushed 0.3 Å off its place, so that no symmetry could hold it. That gained no more than 0.02 eV. A lower form may still have been missed. Zero-point motion and the entropy of vibrations are left out.", "The remaining notes are on the crystal's structure and ground state.", "Learned potentials relaxed some other structures of this formula and put them higher, and DFT didn't calculate them, so one may still be lower."]}, "run_times": {"this_property": ["Choice of a supercell: 2 s on 16 vCPUs (Intel Xeon).", "r²SCAN single point, 3 runs (4 atoms, 1,536 k-points): 10 to 16 s each on 4 vCPUs (Intel Xeon), summing to 40 s.", "r²SCAN relaxation in a fixed cell, 8 runs (48 atoms, 3×3×3 k-mesh): from 21 s (5 steps) to 4.1 min (spin-polarised, 5 steps) on 16 vCPUs (AMD EPYC), summing to 14 min.", "r²SCAN single point, 4 runs (48 atoms, spin-polarised): from 35 s (3×3×3 k-mesh) to 3.2 min (128 k-points) on 16 vCPUs (AMD EPYC), summing to 7.4 min.", "Together these used 5.7 vCPU-hours.", "Its runs, timed or not, include those on the perfect crystal, but not any shared ones behind its elements' energies and its competing phases."]}}